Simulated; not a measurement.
{"material": "CuAu(101) on V-ended V₂AlC(0001) (211 MAX structure)", "family": "metal films on conducting carbides and nitrides", "design": {"metal": "CuAu(101)", "substrate": "V2AlC(0001):V"}, "interface": "CuAu(101) on V-ended V₂AlC(0001) (211 MAX structure)", "metal_structure": "L1₀", "model": "A clean film on a clean face, at 0 K. It is strained to a common cell with at least six of its atoms to a layer, and never to a smaller one or a multiple of that, even where the two lattices match, so it usually meets the face at many different sites. The work of adhesion is the work to part them, or twice the metal's surface energy if that is less. The contact angle follows from it by the Young–Dupré equation.", "method": "r²SCAN+rVV10 with PAW at 450 eV, in the DFT code. The learned potential PET-MAD searched for the face's reconstruction and the film's placing, and DFT relaxed the lowest that it found, with the ceramic's lower half held and the film's outer layers rigid. There is no dipole correction. Each material's crystal and surface energy, and an insulator's band edges, were calculated once beforehand, and aren't among this design's timed runs.", "check_against_measurements": {"summary": "The work of adhesion was compared with published wetting, mostly read at second hand (Samsonov 1980, Xiao 1996, Nicholas 1998, Frage 2002, and others). Nearly all is of liquid drops, whose works were divided by 0.78, the median ratio of the liquids' measured tensions to the calculated surface energies. Only six pairs on these crystals were scored, too few for a verdict. Changes between Ag, Cu, Co and Ni on TiN were 0.89 J/m² off, against 1.68 for predicting none. The one change of substrate was 2.7 J/m² off, against a single doubtful angle for Co on ZrN, so the least change is supported only for a change of metal. On TiN and TiC, Ag, Cu, Co and Sn came out 0.5 to 1.2 J/m² too high. Pairs that reacted in the laboratory or were disputed were left out, though some are allowed here, such as Co on TiC. The angle was not scored, and the height is unchecked. Those six are all on the rock salt structure. Two that were found later, Cu on Mo₂C and Ag on Ti₂SnC, were missed by 0.1 and 0.2 J/m². The second was calculated to wet fully, so its value is just twice silver's surface energy. The other structures are unchecked, as are films of Sb, Bi and compounds.", "properties": {"work of adhesion": {"bar": "missed, with an error in a change of 1.30 J/m² where at most 0.45 was allowed, on 4 independent changes where 8 were needed", "least_change_taken_as_resolved": "1.5 J/m²"}}}, "warnings": ["This face's ending names its highest atoms, or an ionic crystal's highest cation, which needn't make up its whole outer plane.", "The film is perfectly ordered, and none of its elements is let gather at a face. Its contact angle is only formal."], "caution": "Some of these results are doubtful; see the notes after them.", "work_of_adhesion_J_per_m2": 2.81, "work_to_part_J_per_m2": 4.08, "work_to_part_before_sides_relax_J_per_m2": 4.38, "work_to_part_by_PET_MAD_J_per_m2": 3.68, "given_back_as_sides_relax_J_per_m2": {"film": 0.24, "ceramic": 0.05}, "contact_angle_degrees": 0, "metal_surface_energy_J_per_m2": 1.41, "ceramic_surface_energy_mean_of_both_faces_J_per_m2": 2.72, "first_layer_above_highest_ceramic_atom_angstrom": 2.14, "first_layer_to_nearest_ceramic_atom": {"Au–Al": {"least_angstrom": 6.7, "mean_angstrom": 6.75, "film_atoms": 6, "film_atoms_near_the_least": 6, "near_means_within_angstrom": 0.35}, "Au–V": {"least_angstrom": 2.54, "mean_angstrom": 2.64, "film_atoms": 6, "film_atoms_near_the_least": 6, "near_means_within_angstrom": 0.35}, "Au–C": {"least_angstrom": 3.36, "mean_angstrom": 3.51, "film_atoms": 6, "film_atoms_near_the_least": 6, "near_means_within_angstrom": 0.35}, "Cu–Al": {"least_angstrom": 6.6, "mean_angstrom": 6.67, "film_atoms": 6, "film_atoms_near_the_least": 6, "near_means_within_angstrom": 0.35}, "Cu–V": {"least_angstrom": 2.5, "mean_angstrom": 2.54, "film_atoms": 6, "film_atoms_near_the_least": 6, "near_means_within_angstrom": 0.35}, "Cu–C": {"least_angstrom": 3.24, "mean_angstrom": 3.4, "film_atoms": 6, "film_atoms_near_the_least": 6, "near_means_within_angstrom": 0.35}}, "in_the_top_angstrom_of_a_cell_of_the_bare_face": "1 V", "area_angstrom2": 79.0, "film_principal_strains": [0.0608, -0.0382], "angle_as_laid_between_film_shortest_in_plane_bond_and_face_shortest_repeat_degrees": 13.9, "k_mesh": [4, 3, 1], "crystals": ["V₂AlC is indexed in P63/mmc, with a = 2.880 Å, c = 13.098 Å, as DFT relaxed it. It started from the Materials Project's entry mp-1025497, which PET-MAD relaxed first.", "CuAu is indexed in P4/mmm, with a = 2.845 Å, c = 3.533 Å, as DFT relaxed it. It started from the Crystallography Open Database's entry 9004223, which PET-MAD relaxed first."], "structure_relaxed_by_PET_MAD": {"cell_angstrom": [[-7.2, -2.494, 0.0], [2.88, -9.977, 0.0], [0.0, 0.0, 30.908]], "elements": ["Al", "Al", "Al", "Al", "Al", "Al", "Al", "Al", "Al", "Al", "Al", "V", "V", "V", "V", "V", "V", "V", "V", "V", "V", "V", "C", "C", "C", "C", "C", "C", "C", "C", "C", "C", "C", "V", "V", "V", "V", "V", "V", "V", "V", "V", "V", "V", "Al", "Al", "Al", "Al", "Al", "Al", "Al", "Al", "Al", "Al", "Al", "V", "V", "V", "V", "V", "V", "V", "V", "V", "V", "V", "C", "C", "C", "C", "C", "C", "C", "C", "C", "C", "C", "V", "V", "V", "V", "V", "V", "V", "V", "V", "V", "V", "Cu", "Cu", "Cu", "Cu", "Cu", "Cu", "Au", "Au", "Au", "Au", "Au", "Au", "Cu", "Cu", "Cu", "Cu", "Cu", "Cu", "Au", "Au", "Au", "Au", "Au", "Au", "Cu", "Cu", "Cu", "Cu", "Cu", "Cu", "Au", "Au", "Au", "Au", "Au", "Au", "Cu", "Cu", "Cu", "Cu", "Cu", "Cu", "Au", "Au", "Au", "Au", "Au", "Au"], "positions_angstrom": [[-2.879, -8.315, 5.5], [-4.319, -5.821, 5.5], [-5.759, -3.327, 5.5], [0.001, -8.315, 5.5], [-1.439, -5.821, 5.5], [-2.879, -3.327, 5.5], [-1.439, -10.809, 5.5], [1.441, -5.821, 5.5], [0.001, -3.327, 5.5], [-1.439, -0.832, 5.5], [-4.319, -10.809, 5.5], [-1.44, -9.145, 7.651], [-2.88, -6.651, 7.651], [-4.32, -4.157, 7.651], [1.44, -9.145, 7.651], [-0.0, -6.651, 7.651], [-1.44, -4.157, 7.651], [-2.88, -1.663, 7.651], [-4.32, -9.145, 7.651], [-5.76, -6.651, 7.651], [-0.0, -1.663, 7.651], [-2.88, -11.639, 7.651], [-2.88, -9.977, 8.779], [-4.32, -7.482, 8.779], [-5.76, -4.988, 8.779], [-0.0, -9.977, 8.779], [-1.44, -7.482, 8.779], [-2.88, -4.988, 8.779], [-4.32, -2.494, 8.779], [1.44, -7.482, 8.779], [-0.0, -4.988, 8.779], [-1.44, -2.494, 8.779], [-0.0, -0.0, 8.779], [-2.88, -8.314, 9.905], [-4.32, -5.82, 9.905], [-5.76, -3.326, 9.905], [0.0, -8.314, 9.905], [-1.44, -5.82, 9.905], [-2.88, -3.326, 9.905], [-1.44, -10.808, 9.905], [1.44, -5.82, 9.905], [0.0, -3.326, 9.905], [-1.44, -0.831, 9.905], [-4.32, -10.808, 9.905], [-1.434, -9.148, 12.082], [-2.879, -6.66, 12.069], [-4.33, -4.155, 12.069], [1.443, -9.148, 12.084], [0.006, -6.662, 12.075], [-1.448, -4.162, 12.069], [-2.883, -1.659, 12.078], [-4.316, -9.15, 12.079], [-5.769, -6.658, 12.068], [-0.01, -1.661, 12.075], [-2.88, -11.635, 12.08], [-2.864, -8.322, 14.26], [-4.324, -5.832, 14.227], [-5.779, -3.316, 14.258], [0.02, -8.331, 14.277], [-1.425, -5.841, 14.236], [-2.898, -3.321, 14.246], [-1.439, -10.806, 14.275], [1.448, -5.829, 14.252], [-0.02, -3.329, 14.242], [-1.453, -0.833, 14.279], [-4.316, -10.812, 14.277], [-2.872, -9.978, 15.413], [-4.311, -7.47, 15.387], [-5.785, -4.981, 15.333], [0.01, -9.993, 15.436], [-1.415, -7.49, 15.402], [-2.904, -5.0, 15.332], [-4.34, -2.512, 15.392], [1.467, -7.491, 15.414], [0.005, -4.985, 15.382], [-1.464, -2.52, 15.39], [0.0, -0.01, 15.404], [-1.42, -9.152, 16.524], [-2.846, -6.632, 16.477], [-4.364, -4.211, 16.483], [1.476, -9.164, 16.555], [0.04, -6.645, 16.491], [-1.491, -4.228, 16.457], [-2.911, -1.706, 16.519], [-4.292, -9.111, 16.499], [-5.752, -6.602, 16.46], [-0.039, -1.692, 16.515], [-2.878, -11.639, 16.53], [-1.753, -20.235, 18.712], [-3.002, -15.102, 18.638], [-1.859, -10.49, 18.726], [-5.424, -18.303, 18.593], [-0.631, -15.511, 18.704], [-6.425, -13.219, 18.728], [-3.915, -12.667, 18.768], [-2.861, -17.851, 18.698], [-1.082, -12.929, 18.796], [-7.217, -10.768, 18.694], [-0.004, -18.086, 18.726], [-5.474, -15.652, 18.758], [-5.551, -11.771, 20.858], [-4.147, -16.781, 20.885], [-2.615, -12.59, 21.032], [-5.594, -20.97, 21.003], [-1.311, -17.607, 20.982], [-6.94, -15.973, 21.011], [-3.383, -10.108, 20.988], [-1.939, -15.097, 21.006], [-7.678, -13.451, 21.008], [-3.426, -19.29, 21.034], [-6.313, -18.479, 20.99], [-4.78, -14.226, 21.056], [-1.899, -19.506, 23.192], [-3.339, -14.518, 23.192], [-1.899, -10.361, 23.192], [-4.778, -18.675, 23.192], [-0.459, -15.349, 23.192], [-6.218, -13.687, 23.192], [-4.059, -12.024, 23.192], [-2.618, -17.012, 23.192], [-1.178, -12.855, 23.192], [-4.059, -21.169, 23.192], [0.261, -17.844, 23.192], [-5.498, -16.181, 23.192], [-5.345, -11.165, 25.408], [-3.905, -16.154, 25.408], [-2.465, -11.997, 25.408], [-5.345, -20.31, 25.408], [-1.025, -16.985, 25.408], [-6.785, -15.322, 25.408], [-0.305, -19.479, 25.408], [-1.745, -14.491, 25.408], [-7.505, -12.828, 25.408], [-3.185, -18.648, 25.408], [-6.065, -17.816, 25.408], [-4.625, -13.659, 25.408]]}, "structure_relaxed_by_DFT": {"cell_angstrom": [[-7.2, -2.494, 0.0], [2.88, -9.977, 0.0], [0.0, 0.0, 30.908]], "elements": ["Al", "Al", "Al", "Al", "Al", "Al", "Al", "Al", "Al", "Al", "Al", "V", "V", "V", "V", "V", "V", "V", "V", "V", "V", "V", "C", "C", "C", "C", "C", "C", "C", "C", "C", "C", "C", "V", "V", "V", "V", "V", "V", "V", "V", "V", "V", "V", "Al", "Al", "Al", "Al", "Al", "Al", "Al", "Al", "Al", "Al", "Al", "V", "V", "V", "V", "V", "V", "V", "V", "V", "V", "V", "C", "C", "C", "C", "C", "C", "C", "C", "C", "C", "C", "V", "V", "V", "V", "V", "V", "V", "V", "V", "V", "V", "Cu", "Cu", "Cu", "Cu", "Cu", "Cu", "Au", "Au", "Au", "Au", "Au", "Au", "Cu", "Cu", "Cu", "Cu", "Cu", "Cu", "Au", "Au", "Au", "Au", "Au", "Au", "Cu", "Cu", "Cu", "Cu", "Cu", "Cu", "Au", "Au", "Au", "Au", "Au", "Au", "Cu", "Cu", "Cu", "Cu", "Cu", "Cu", "Au", "Au", "Au", "Au", "Au", "Au"], "positions_angstrom": [[-2.879, -8.315, 5.5], [-4.319, -5.821, 5.5], [-5.759, -3.327, 5.5], [0.001, -8.315, 5.5], [-1.439, -5.821, 5.5], [-2.879, -3.327, 5.5], [-1.439, -10.809, 5.5], [1.441, -5.821, 5.5], [0.001, -3.327, 5.5], [-1.439, -0.832, 5.5], [-4.319, -10.809, 5.5], [-1.44, -9.145, 7.651], [-2.88, -6.651, 7.651], [-4.32, -4.157, 7.651], [1.44, -9.145, 7.651], [-0.0, -6.651, 7.651], [-1.44, -4.157, 7.651], [-2.88, -1.663, 7.651], [-4.32, -9.145, 7.651], [-5.76, -6.651, 7.651], [-0.0, -1.663, 7.651], [-2.88, -11.639, 7.651], [-2.88, -9.977, 8.779], [-4.32, -7.482, 8.779], [-5.76, -4.988, 8.779], [-0.0, -9.977, 8.779], [-1.44, -7.482, 8.779], [-2.88, -4.988, 8.779], [-4.32, -2.494, 8.779], [1.44, -7.482, 8.779], [-0.0, -4.988, 8.779], [-1.44, -2.494, 8.779], [-0.0, -0.0, 8.779], [-2.88, -8.314, 9.905], [-4.32, -5.82, 9.905], [-5.76, -3.326, 9.905], [0.0, -8.314, 9.905], [-1.44, -5.82, 9.905], [-2.88, -3.326, 9.905], [-1.44, -10.808, 9.905], [1.44, -5.82, 9.905], [0.0, -3.326, 9.905], [-1.44, -0.831, 9.905], [-4.32, -10.808, 9.905], [-1.43, -9.149, 12.063], [-2.879, -6.66, 12.051], [-4.328, -4.155, 12.05], [1.448, -9.149, 12.064], [0.008, -6.664, 12.057], [-1.448, -4.161, 12.05], [-2.88, -1.659, 12.059], [-4.313, -9.151, 12.06], [-5.768, -6.66, 12.049], [-0.006, -1.661, 12.056], [-2.875, -11.635, 12.06], [-2.861, -8.32, 14.226], [-4.328, -5.828, 14.191], [-5.774, -3.319, 14.219], [0.024, -8.33, 14.241], [-1.43, -5.837, 14.2], [-2.9, -3.325, 14.21], [-1.434, -10.809, 14.238], [1.453, -5.827, 14.217], [-0.021, -3.331, 14.201], [-1.451, -0.833, 14.234], [-4.308, -10.814, 14.24], [-2.867, -9.981, 15.367], [-4.31, -7.466, 15.345], [-5.789, -4.979, 15.3], [0.013, -9.998, 15.394], [-1.411, -7.488, 15.356], [-2.906, -4.995, 15.3], [-4.339, -2.511, 15.358], [1.475, -7.494, 15.366], [0.001, -4.982, 15.338], [-1.463, -2.514, 15.344], [0.003, -0.014, 15.364], [-1.42, -9.148, 16.463], [-2.848, -6.638, 16.419], [-4.359, -4.208, 16.425], [1.474, -9.163, 16.496], [0.044, -6.65, 16.425], [-1.482, -4.218, 16.398], [-2.898, -1.708, 16.466], [-4.289, -9.117, 16.445], [-5.755, -6.619, 16.402], [-0.033, -1.693, 16.447], [-2.874, -11.635, 16.473], [-1.737, -20.288, 18.619], [-3.001, -15.182, 18.531], [-1.873, -10.485, 18.636], [-5.425, -18.249, 18.501], [-0.62, -15.498, 18.628], [-6.44, -13.163, 18.639], [-3.903, -12.726, 18.686], [-2.857, -17.892, 18.629], [-1.096, -12.924, 18.726], [-7.222, -10.726, 18.634], [-0.007, -18.077, 18.669], [-5.501, -15.599, 18.675], [-5.562, -11.777, 20.728], [-4.167, -16.786, 20.736], [-2.619, -12.606, 20.934], [-5.604, -20.982, 20.902], [-1.322, -17.621, 20.882], [-6.945, -15.988, 20.905], [-3.389, -10.124, 20.889], [-1.947, -15.107, 20.901], [-7.689, -13.459, 20.907], [-3.432, -19.299, 20.951], [-6.325, -18.493, 20.885], [-4.787, -14.223, 20.965], [-1.898, -19.493, 23.065], [-3.338, -14.505, 23.065], [-1.898, -10.348, 23.065], [-4.778, -18.662, 23.065], [-0.458, -15.336, 23.065], [-6.218, -13.674, 23.065], [-4.058, -12.011, 23.065], [-2.618, -16.999, 23.065], [-1.178, -12.842, 23.065], [-4.058, -21.156, 23.065], [0.262, -17.831, 23.065], [-5.498, -16.168, 23.065], [-5.345, -11.152, 25.281], [-3.905, -16.14, 25.281], [-2.465, -11.984, 25.281], [-5.345, -20.297, 25.281], [-1.025, -16.972, 25.281], [-6.785, -15.309, 25.281], [-0.305, -19.466, 25.281], [-1.745, -14.478, 25.281], [-7.505, -12.815, 25.281], [-3.185, -18.635, 25.281], [-6.065, -17.803, 25.281], [-4.625, -13.646, 25.281]]}, "work_of_adhesion_is_capped": "The calculated work to part is larger than the metal's own work of cohesion, so the work of adhesion is the latter. The work to part is the interface's, and a margin of under about 0.1 J/m² doesn't settle which would break first.", "notes_on_the_results": {"warnings": ["The first layer's atoms have moved sideways against one another by 0.6 Å in rms, so that layer has turned or rearranged under the rest of the film, and the results are for that structure. In PET-MAD this placing takes 3.68 J/m² to part, against a median of 3.68 for all 16."]}, "run_times": ["search of a film's placings with PET-MAD (136 atoms): 70 s on 16 vCPUs (Intel Xeon).", "r²SCAN+rVV10 relaxation of a slab, 5 runs (48 to 136 atoms): 33 to 724 s each on 16 vCPUs (AMD EPYC, Intel Xeon)."]}